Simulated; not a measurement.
{"formula": "KTlHg2Cl6", "space_group": "C2/c", "property": "relaxed structure and formation energy", "method": {"name": "r²SCAN+rVV10", "program": "our DFT code"}, "notes": ["The values with spin–orbit coupling rest on a further run, with no atom moved. All the others leave it out. In our tests on six compounds, our DFT code and VASP differed by 0.01 eV per atom on average in the coupling's effect on the formation energy.", "The hull is built from a list of measured and predicted phases of these elements, in the same method. Most of those were relaxed by a learned potential and then loosely by DFT, which in a few left the potential's cell as it was.", "Without spin–orbit coupling, which lowers free atoms of Tl, Pb, Bi and Po, the cohesive energy is too high.", "A label such as Cl1 counts that element's sites, in the structure's order.", "The formation energy is relative to bcc K, hcp Tl, solid Hg and Cl₂ molecules.", "Our list of phases has no other structure of this formula, so none was compared.", "Without spin–orbit coupling, the gap in r²SCAN+rVV10 of a halide of Tl or Pb is typically about 10% too narrow."], "caution": "Some of these results are doubtful; see the notes after them.", "structure": {"cell": {"a": 13.992, "b": 11.103, "c": 7.444, "beta": 101.13}, "sites": [["K", "4e", 0, 0.167, 0.25], ["Tl", "4e", 0, 0.5271, 0.25], ["Hg", "8f", 0.2357, 0.1105, 0.6843], ["Cl", "8f", 0.1379, 0.3349, 0.0669], ["Cl", "8f", 0.1289, 0.0221, 0.9887], ["Cl", "8f", 0.1397, 0.3193, 0.5667]], "relaxed_in": "r²SCAN+rVV10", "before_relaxation": {"source": "a calculated one from the Alexandria database", "space_group": "C2/c", "cell": {"a": 14.363, "b": 11.766, "c": 7.985, "beta": 101.21}, "sites": [["K", "4e", 0, 0.1555, 0.25], ["Tl", "4e", 0, 0.5715, 0.25], ["Hg", "8f", 0.2403, 0.1075, 0.6573], ["Cl", "8f", 0.1225, 0.3607, 0.1164], ["Cl", "8f", 0.136, 0.0281, 0.9847], ["Cl", "8f", 0.1423, 0.2969, 0.5777]]}}, "values": {"formation_energy_eV_per_atom": -1.198, "energy_above_hull_meV_per_atom": 42, "cohesive_energy_eV_per_atom": 2.46, "band_gap_eV": 2.92, "gap_is_direct": false, "least_direct_gap_eV": 2.94, "density_g_per_cm3": 5.02, "volume_Å3_per_atom": 28.37, "magnetic_order": "none", "formation_energy_with_spin_orbit_eV_per_atom": -1.177, "band_gap_with_spin_orbit_eV": 2.88, "least_direct_gap_with_spin_orbit_eV": 2.88, "dimensions_of_bonding": 3, "is_polar": false, "nearest_neighbours_Å": {"Hg–Cl": 2.38, "K–Cl": 3.1, "Tl–Cl": 3.1}, "neighbours": {"K": "8 Cl at 3.10 to 3.31 Å [distorted KCl₈ cube]", "Tl": "8 Cl at 3.10 to 3.60 Å [TlCl₈ cube]", "Hg": "5 Cl (2 at 2.38 and 3 at 2.74 to 3.10 Å, the nearest two 157° apart)", "Cl1": "1 Hg at 2.38 Å, 2 Tl at 3.14 and 3.34 Å and 1 K at 3.17 Å", "Cl2": "2 Hg at 2.38 and 3.10 Å and 2 K at 3.10 and 3.31 Å", "Cl3": "2 Hg at 2.74 and 2.90 Å, 2 Tl at 3.10 and 3.60 Å and 1 K at 3.23 Å"}, "shortest_distances_of_other_pairs_Å": {"Tl–Tl": 3.77, "Tl–Hg": 3.94, "K–Tl": 4.0}, "lowest_mixture_of_other_formulas": [{"formula": "KHgCl3", "space_group": "Pnma", "share_of_atoms": 0.5, "formation_energy_eV_per_atom": -1.458, "structure_is_by_analogy": true}, {"formula": "TlHgCl3", "space_group": "Pnma", "share_of_atoms": 0.5, "formation_energy_eV_per_atom": -1.022, "structure_is_from": "the Materials Project"}], "energy_above_that_mixture_meV_per_atom": 42}, "notes_on_the_results": {"notes": ["DFT reaches this structure both by itself and after a learned potential has taken the relaxation's first steps. No distortion of lower symmetry was looked for, except any that an order of spins or orbitals brings, so the crystal may be unstable against one.", "The crystal's relaxation moved far from the starting structure.", "Through its 8 Cl, Tl shares faces with 2 Tl, edges with 2 Hg, and corners with 8 Hg. Through its 5 Cl, Hg shares edges with 1 Tl and 1 Hg, and corners with 4 Tl and 2 Hg (Hg–Cl–Hg 108°). That count leaves out K.", "No moments survive from a start with parallel spins.", "The band gap is indirect, from a point near k = (0.91, 0.03, 0.17) to Γ. The least direct gap lies at the zone-boundary point k = (1, 0, 0). Here k is in the reciprocal axes of the conventional cell."], "on_the_method": {"known_error": "On compounds with a large volume per atom in our tests, it missed measured formation enthalpies by 0.06 eV per atom and volumes by 1.7% on average. Its competing phases and elements may have used any of our builds. Put on one zero, their energies agreed within 0.13 meV per atom in nine of ten, but about one magnetic run in fifty ended in another state."}}, "run_times": {"relaxation_and_ground_state": ["The learned potential PET-MAD, first guess at the structure, which DFT may not use (20 atoms): 19 s on 4 vCPUs (AMD EPYC).", "Our DFT code, r²SCAN+rVV10 single point, 2 runs (20 atoms, 18 k-points, spin-polarised): 12 s each on 16 vCPUs (Intel Xeon).", "Our DFT code, r²SCAN+rVV10 single point (20 atoms, 12 k-points): 33 s on 4 vCPUs (Intel Xeon).", "Our DFT code, r²SCAN+rVV10 relaxation, 4 runs (20 atoms): from 10 s (12 k-points, 2 steps) to 21 s (75 k-points, 2 steps) on 16 vCPUs (Intel Xeon), summing to 69 s.", "Our DFT code, r²SCAN+rVV10 single point with band energies, 4 runs (20 atoms, 18 k-points): from 5 s (bands at 17 k-points) to 21 s (bands at 69 k-points) on 16 vCPUs, summing to 49 s.", "Our DFT code, r²SCAN+rVV10+SOC single point with band energies (20 atoms, 12 k-points, bands at 11 k-points): 18 s on 16 vCPUs (Intel Xeon).", "Together these used 46 vCPU-minutes."]}}